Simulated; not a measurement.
{"film": "amorphous In–Zn oxide (In:Zn = 1:1)", "defect": "an oxygen vacancy", "method": "Plane-wave PAW DFT in VASP 6.6.1, with the potentials In_d, Ga_d_GW, Zn, O and H, at 450 eV, in a periodic amorphous cell of about 72 metal atoms, made self-consistent at the one k-point (¼, ¼, ¼). Each run begins with a rough one in PBEsol, which in a charged cell gives a BRMIX warning, as it starts from neutral atoms. Every run is a single point at a structure that r²SCAN relaxed in our DFT code, in a cell that a learned potential had quenched. A defect's structure is a minimum from a search about one site. It needn't be the lowest there, nor its charge the stable one. The cell has one defect for about 100 O, and a uniform background cancels any charge. Its O are matched to the perfect film's by the least movement, which also names any vacant site, and a distance from the defect is from the nearest of that site and its H. r²SCAN and LAK are meta-GGAs, and HSE06 is a screened hybrid. A quadrupole coupling, as NMR sees it, is C_Q = eQV_zz/h, where V_zz is the largest principal value in size of the electric field gradient at the nucleus, with the atoms at rest and no spin. η is that tensor's asymmetry, from 0 to 1, and near 1 the sign of C_Q means little. Q is 2.85783 for ²H, −25.58 for ¹⁷O, 772 for ¹¹⁵In, 107 for ⁷¹Ga and 122 for ⁶⁷Zn, in mb (Pyykkö, Mol. Phys. 116, 1328, 2018), the last good to 8%. The cores are frozen, so their polarisation is left out. The atoms described are any H, any hydroxyl's O, the nearest metal to any H on metal and, where electrons are trapped, the nearby metal or pair of metals whose spheres gain most s electrons in r²SCAN. Beside an H, those must also match the metals that hold the electrons in our DFT code. If that leaves no O or no metal, the most changed one is added, which is that within 4 Å whose 1s level the defect moves most, up or down. In, Ga and Zn count as bonded to O within 2.65, 2.35 and 2.5 Å, and to H within 2.45, 2.2 and 2.25, and H to O within 1.3.", "film's_making": "The film is modelled by 7 cubic, periodic and stoichiometric cells of 162 atoms, with no surface and no hydrogen of their own. A learned potential cooled each from a melt, at 10 K/ps from 1,900 to 700 K, at no pressure. 5 more of this film's cells were dropped for beginning to crystallise. r²SCAN relaxed the cells to zero pressure, though a cube keeps a shear stress of about 1 GPa, and aged them: it put a vacancy (neutral, and +2) or a proton at each O, or a hydride beside each metal atom, relaxed, undid that and relaxed again, and kept any form that was over 0.04 eV lower with no O–O or metal–metal bond. A wider search can still find lower ones. A sputtered or ALD film isn't made so, and its structure may differ.", "known_errors": "Against PySCF's r²SCAN with all electrons in 11 small molecules, the gradients at In, Ga and Zn were on average 10 to 12% too small with the usual potentials, and 2 to 4% with semicore ones, which free the next s and p shells. With either they were about 4% too small at O, and 3% too large at H. In four cells of amorphous InGaZnO₄, semicore potentials raised In's by 10%, Ga's by 9% and Zn's by 4%. No value here is corrected for that. In five defects' cells with the usual potentials, a cutoff of 600 eV or four k-points moved an element's in r²SCAN by under 1% on average. No larger cell was tried, and no second code has repeated a film.", "lab_check": "Against seven measured couplings of Zn, Ga and O in crystalline oxides and hydroxides, r²SCAN's median miss was 20%, which misses our bar of 15%, LAK's 20% and HSE06's 18%. r²SCAN's were 20 to 26% too small at three Ga, 43% at the one Zn, and up to 17% too large at three O. With semicore potentials, which we tried afterwards, its median miss was 18%. We found none at In or H, or in a film.", "series": "Quadrupole couplings: oxygen vacancies in amorphous In–Zn oxide (In:Zn = 1:1)", "cell": {"name": "cell 1, site 97", "atoms_with_no_defect": "In36 Zn36 O90", "side_Å": 12.82, "film's_density_g/cm³": 6.32}, "charge": "+2", "metals_about_the_vacant_site_in_the_perfect_film": "In2Zn2", "atoms_within_4_Å_of_the_defect_or_described_below,_by_their_numbers_in_this_cell,_xyz_in_Å": "the vacant site: 0.00 0.00 0.00; Zn 43: -1.19 0.50 1.60; O 90: 0.77 -0.06 1.99; In 21: 2.22 0.07 0.55; O 160: -1.18 2.07 0.34; In 28: -1.02 1.59 -1.66; O 140: 1.85 1.93 -0.28; O 81: 2.27 -1.34 -1.01; Zn 56: 0.78 -2.69 -1.03; O 108: 0.29 -2.91 0.82; O 153: -2.57 0.13 -1.64; Zn 57: 0.47 3.03 0.68; Zn 53: 0.32 -1.95 2.52; O 97: -2.77 -0.57 1.53; O 73: -0.55 -2.22 -2.33; O 115: 0.05 0.89 -3.37; In 4: -2.58 -2.05 -1.79; O 92: -1.15 1.54 3.23; Zn 48: 0.31 -1.01 -3.65", "nuclei": [{"nucleus": "¹⁷O of atom 140", "is": "the most changed O within 4 Å", "neighbours_(and_how_many_O_each_metal_has)": "Zn at 2.01 Å (4 O), In at 2.07 Å (4 O), In at 2.20 Å (6 O)", "from_the_defect_Å": 2.69, "in_the_perfect_film": "Zn at 1.95 Å (4 O), In at 2.05 Å (5 O), In at 2.11 Å (6 O)", "moved_from_there_Å": 0.38, "in_the_perfect_film_in_r²SCAN": {"C_Q_MHz": 3.47, "η": 0.8}, "C_Q_MHz": {"r²SCAN": -2.59, "LAK": -2.35, "HSE06": -2.82}, "η": {"r²SCAN": 0.07, "LAK": 0.1, "HSE06": 0.04}}, {"nucleus": "¹¹⁵In of atom 21", "is": "the most changed metal within 4 Å", "neighbours": "O at 2.05, 2.07, 2.09 and 2.10 Å; nearest metal Zn at 3.12 Å", "from_the_defect_Å": 2.29, "in_the_perfect_film": "O at 2.05, 2.09, 2.15, 2.19 and 2.28 Å; nearest metal Zn at 2.96 Å", "moved_from_there_Å": 0.17, "in_the_perfect_film_in_r²SCAN": {"C_Q_MHz": 185, "η": 0.68}, "C_Q_MHz": {"r²SCAN": 239, "LAK": 236, "HSE06": 252}, "η": {"r²SCAN": 0.61, "LAK": 0.6, "HSE06": 0.62}}], "other_atoms_within_4_Å": {"columns": "the atom (and its neighbours), its distance from the defect in Å, C_Q in MHz in the perfect film in r²SCAN, the same here in r²SCAN, LAK and HSE06, and η here in r²SCAN", "rows": ["Zn 43 (4 O) 2.05 32.9 -17.2 -17.3 -17.9 0.51", "O 90 (In2Zn2, was In3Zn) 2.13 -2.11 -2.24 1.99 -2.52 0.86", "O 160 (InZn3, was In2Zn3) 2.41 1.30 -1.28 -1.20 -1.48 0.90", "In 28 (5 O, was 6 O) 2.52 93 250 247 264 0.39", "O 81 (In3Zn) 2.82 1.80 2.45 2.23 2.58 0.27", "Zn 56 (4 O) 2.99 15.4 -12.9 -13.1 -13.4 0.26", "O 108 (Zn4) 3.03 1.97 3.19 3.01 3.28 0.12", "O 153 (In4) 3.05 -1.47 -1.81 -1.61 -2.01 0.63", "Zn 57 (4 O) 3.14 25.4 30.6 31.2 30.9 0.30", "Zn 53 (4 O) 3.20 -21.7 21.7 22.0 -22.5 0.99", "O 97 (In2Zn) 3.22 4.48 4.56 4.21 4.84 0.40", "O 73 (InZn3) 3.27 3.23 3.00 2.71 3.19 0.73", "O 115 (In3Zn) 3.48 -2.39 1.70 -1.70 1.76 0.97", "In 4 (5 O) 3.75 147 -99 -99 -106 0.44", "O 92 (In2Zn2) 3.76 2.80 -2.37 -2.15 -2.61 0.88", "Zn 48 (4 O) 3.80 10.0 -8.7 -8.7 -8.7 0.69"]}, "run_times": ["r²SCAN ground state, with core levels and field gradients, in VASP, 2 runs (161 to 162 atoms): 546 to 723 s each on 16 vCPUs (Intel Xeon).", "LAK ground state, with core levels and field gradients, in VASP (161 atoms): 742 s on 16 vCPUs (AMD EPYC).", "HSE06 ground state, with core levels and field gradients, in VASP (161 atoms): 2,439 s on 16 vCPUs (AMD EPYC)."]}